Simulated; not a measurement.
{"formula": "PuNiAs", "space_group": "P6_3/mmc", "property": "electric field gradients and quadrupole couplings", "method": {"name": "r²SCAN", "program": "our DFT code", "known_error": "In our tests on 74 crystals, none a known magnet or with a U, 83 quadrupole couplings lay typically 10% from the measured ones, but small ones can be far off, and in four salts with nearly degenerate d orbitals Fe's Mössbauer splittings were mostly 1.6 to 3 times too large."}, "notes": ["The gradients are for atoms at rest. Vzz is the tensor's principal value of largest size. A coupling is the size of eQVzz/h, for the isotope's tabulated quadrupole moment Q (Stone, IAEA, INDC(NDS)-0833, 2021).", "Spin–orbit coupling is left out, which can move the gradients at and beside Pu. In our tests it moved some heavy elements' by next to nothing, and Bi's in Bi₂Se₃ by over half.", "The gradient at Ni is less sure than the known error says. In our repeats of gradients over 0.3 × 10²¹ V/m² that passed our other checks, our DFT code's and VASP's sizes differed by over a quarter at 17 of 48 sites of Ni and 12 of 44 of Ir, against 4% of all others.", "The gradients are those of the magnetic state, whose order, uneven filling of the orbitals or slight distortion can give a site a gradient or an asymmetry that the structure's symmetry forbids. Where it makes a site's atoms differ, the largest is given. An NQR line leaves out the hyperfine field of that order, which would split it.", "The remaining notes are on the crystal's structure and ground state.", "A partly filled 5f shell has several states in r²SCAN, and a calculation can end in one that is up to 0.1 eV per atom above the lowest, with another gap and another ranking of the magnetic orders. In our tests, r²SCAN's volumes for metals with moments on plutonium ran from 6% too small to 10% too large.", "The ground state's moments on plutonium are the spins alone, without the orbital moments that spin–orbit coupling brings. The real moments on plutonium, and their order, may be quite different, and in many such metals they vanish.", "DFT can miss strong correlation in the 5f bands of plutonium, so the real states at the Fermi level may be quite different.", "r²SCAN can give a metal moments that are too large, or that the real one lacks, and can choose the wrong order."], "caution": "Some of these results are doubtful; see the notes after them.", "values": {"sites": {"Pu": {"Vzz_1e21_V_per_m2": null}, "Ni": {"Vzz_1e21_V_per_m2": 4.19, "asymmetry": 0.0, "isotope": "61Ni", "quadrupole_coupling_size_MHz": 16.4, "highest_NQR_line_MHz": 8.21}, "As": {"Vzz_1e21_V_per_m2": -3.72, "asymmetry": 0.0, "Vzz_axis": "along c", "isotope": "75As", "quadrupole_coupling_size_MHz": 28.0, "highest_NQR_line_MHz": 14.0}}}, "structure": {"cell": {"a": 4.081, "c": 7.823}, "sites": [["Pu", "2a", 0, 0, 0], ["Ni", "2c", "1/3", "2/3", 0.25], ["As", "2d", "1/3", "2/3", 0.75]], "relaxed_in": "r²SCAN", "starting_structure": "a calculated one from the Open Quantum Materials Database"}, "ground_state": {"method": "r²SCAN", "program": "our DFT code", "energy_above_hull_meV_per_atom": 0, "magnetic_order": "ferrimagnetic"}, "notes_on_the_results": {"notes": ["In 10²¹ V/m², Vzz comes out as +12.0 (asymmetry 0.00) at Pu. That isn't given as a value, since the f shell may be partly filled, and this calculation can't be relied on for which of its orbitals are filled.", "By Löwdin's projections, As's p orbital along the axis of Vzz holds 1.29 electrons, and the two across it 1.24 each on average. These counts move charge from anions to cations, so they compare only between sites with like neighbours, and to about 0.03 electron. In our tests an imbalance of under 0.2 electron followed the gradient poorly.", "At Ni, a coarser mesh of k-points may change the gradient by up to a quarter, or by 0.04 × 10²¹ V/m² where it is small.", "The remaining notes are on the crystal's structure and ground state.", "Learned potentials relaxed some other structures of this formula and put them higher, and DFT didn't calculate them, so one may still be lower.", "Spin–orbit coupling takes the ground state's density of states at the Fermi level from 0.36 to 1.75 per eV per atom. So large a change may come from a sharp peak, and is then unreliable."]}, "run_times": {"this_property": ["Our DFT code, r²SCAN single point with electric field gradients, 2 runs (6 atoms, spin-polarised): 40 s (4,400 k-points) and 41 s (2,048 k-points) on 16 vCPUs (Intel Xeon).", "Our DFT code, r²SCAN single point (6 atoms, 1,008 k-points, spin-polarised): 53 s on 4 vCPUs (Intel Xeon).", "Together these used 25 vCPU-minutes."]}}